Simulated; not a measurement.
{"formula": "CsCuFe2Cl8", "space_group": "C2/m", "property": "band gap", "method": {"name": "HSE06, without phonons or spin–orbit coupling", "program": "dft", "known_error": "In our tests on 44 magnetic insulators of 3d metals, HSE06 missed the measured gap, mostly an edge of absorption, by 0.7 eV on average, and was usually too wide."}, "notes": ["Whether the gap is direct is judged in the zone of the magnetic cell, which is twice as large as the crystal's primitive cell and folds its bands.", "The remaining notes are on the crystal's structure and ground state.", "r²SCAN binds monovalent Cu in halides too weakly against divalent Cu and the metal, by 0.3 to 0.5 eV for each Cu atom in our tests against measurement. So it makes the real CuCl, CuBr and CuI unstable, and halides with less Cu too stable.", "r²SCAN+U+rVV10 can choose the wrong magnetic order, or give one to a crystal that really has none."], "values": {"band_gap_eV": 1.65, "gap_type": "direct", "least_direct_gap_eV": 1.65, "sizes_of_the_largest_moments_within_atomic_spheres_μB": {"Fe": 3.91, "Cl": 0.15}}, "structure": {"cell": {"a": 12.329, "b": 6.693, "c": 8.716, "beta": 112.26}, "sites": [["Cs", "2a", 0, 0, 0], ["Cu", "2d", 0, 0.5, 0.5], ["Fe", "4i", 0.1887, 0, 0.6606], ["Cl", "4i", 0.1993, 0, 0.4156], ["Cl", "4i", 0.3634, 0, 0.8592], ["Cl", "8j", 0.088, 0.2588, 0.7066]], "relaxed_in": "r²SCAN+U+rVV10 (U = 2.5 eV on Fe)", "starting_structure": "a calculated one from the Alexandria database"}, "ground_state": {"method": "r²SCAN+U+rVV10", "program": "dft", "energy_above_hull_meV_per_atom": 87, "band_gap_eV": 0.74, "magnetic_order": "antiferromagnetic"}, "run_times": {"this_property": ["HSE06 single point with band energies (24 atoms, 12 k-points, bands at 6 k-points, spin-polarised): 35 s on 32 vCPUs (Intel Xeon)."]}}